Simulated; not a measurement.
{"formula": "Ba8Sb4OF2", "space_group": "I4/mmm", "property": "band gap", "method": {"name": "HSE06, without phonons or spin–orbit coupling, but for the values that name the coupling", "program": "dft", "known_error": "In our tests on 150 semiconductors to which it gave 1 to 4 eV, HSE06 missed the measured gap by 0.3 eV on average, and was up to about 1 eV too narrow in ionic ones."}, "notes": ["The change that spin–orbit coupling makes to the gap is from HSE06 made self-consistent with it.", "In our tests on 16 gaps under 4 eV, HSE06 with the coupling was 0.2 eV narrower than measured on average, and it can be 1 eV narrower in an ionic crystal.", "Coordinates of k are in the reciprocal axes of the conventional cell."], "structure": {"cell": {"a": 5.191, "c": 37.855}, "sites": [["Ba", "4c", 0, 0.5, 0], ["Ba", "4d", 0, 0.5, 0.25], ["Ba", "4e", 0, 0, 0.0841], ["Ba", "4e", 0, 0, 0.3411], ["Sb", "4e", 0, 0, 0.179], ["Sb", "4e", 0, 0, 0.4333], ["O", "2a", 0, 0, 0], ["F", "4e", 0, 0, 0.2718]], "relaxed_in": "r²SCAN+rVV10", "starting_structure": "a calculated one, made by putting other elements into a structure from the Materials Project or the Crystallography Open Database and relaxing it with the learned potential PET-OMat"}, "values": {"band_gap_eV": 1.13, "gap_type": "direct", "valence_top_at": "zone-boundary point k = (0, 0, 1)", "conduction_bottom_at": "zone-boundary point k = (0, 0, 1)", "least_direct_gap_eV": 1.13, "band_gap_with_spin_orbit_eV": 0.92, "least_direct_gap_with_spin_orbit_eV": 0.92}, "ground_state": {"method": "r²SCAN+rVV10", "program": "dft", "energy_above_hull_meV_per_atom": 7, "band_gap_eV": 0.65, "band_gap_with_spin_orbit_eV": 0.47, "magnetic_order": "none"}, "notes_on_the_results": {"notes": ["The conduction bands are as low at Γ, to within 0.01 eV."]}, "run_times": {"this_property": ["HSE06 single point with band energies (15 atoms, 49 k-points, bands at 1 k-point): 50 s on 32 vCPUs (Intel Xeon).", "HSE06 single point with band energies (15 atoms, 25 k-points, bands at 1 k-point): 31 s on 16 vCPUs (AMD EPYC).", "HSE06+SOC single point with band energies (15 atoms, 25 k-points, bands at 1 k-point): 5.0 min on 16 vCPUs (AMD EPYC).", "Together these used 1.9 vCPU-hours."]}}